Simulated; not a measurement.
{"property": "formation energy and charge levels of a defect in a 2D semiconductor or insulator", "host": "monolayer WS₂ (2H) under 2% biaxial compression", "formula": "WS2", "defect": "F on a site of S", "symbol": "F_S", "series": ["Atoms on a site of S, in monolayer WS₂ under 2% biaxial compression, with what is put in changing", "F_S in monolayer WS₂, with the biaxial strain changing"], "method": "Plane-wave PAW DFT in our DFT code, on a free-standing monolayer that repeats only in its plane, with no symmetry and no vibrations. r²SCAN+rVV10 made 59 rough relaxations in a cell of 48 sites at one k-point, from different sites, remade bonds, random moves and net spins, and from the lowest neutral shapes among 120 relaxations in the learned potential PET-MAD and in another. r²SCAN+rVV10 relaxed the lowest few at each charge in the main cell of 108 sites at Γ, and HSE06, which has no dispersion here, relaxed the lowest few of those, and each charge's shape at the next. r²SCAN+rVV10 also tried HSE06's lowest. rev-vdW-DF2 relaxed only r²SCAN+rVV10's lowest, or failing that HSE06's. Each of these three functionals has its own lattice, which is strained and held. Forces were brought under 0.025 eV/Å. The charges from −2 to +2 were tried. The screened hybrid is a single point on HSE06's structure. It is r²SCAN with a share of exact exchange that follows the sheet's calculated screening, from 7% at short range to 100% at long range. Spin–orbit coupling is only in the values that name it, which are single points with any moment along the normal. Each listed charge's lowest state in the main cell was tested by our DFT code's search for lower electronic states. A charged cell is corrected to a lone defect by our own form of the dielectric-slab correction (after Komsa and others, Phys. Rev. X 4, 031044), with r²SCAN+rVV10's static polarisabilities and the far atoms' potentials.", "lab_check_and_known_error": "This kind missed its lab check for levels, sites and ionisation energies, and passed it for the type of doping. The levels were measured by tunnelling in Mo and W dichalcogenides on substrates, while these sheets are free, and are themselves uncertain by 0.1 to 0.35 eV. With spin–orbit shifts added, HSE06's one-electron levels missed 21 measured depths by 0.30 eV on average (14% of the gap, against a mark of 10%), mostly by being shallower, and ordered 87% of clearly different pairs rightly. Its charge transition levels missed 12 by 0.29 eV (15%), the screened hybrid's by 0.27 (14%), and both ordered only 55% rightly. HSE06 had the measured type of doping in 24 of 26 cases, and the site, shape or spin in 10 of 14, some of them measured on thicker crystals, and two hosts' ionisation energies missed by 3% on average. Before doubtful measurements were set aside those were 25 of 29, 10 of 15 and, for three hosts, 6%. No formation energy was checked against a measurement. In r²SCAN+rVV10, and mostly in Mo and W dichalcogenides, a cell about twice as large moved formation energies and levels by 0.02 eV on average (under 1% of the mean energy or gap), though a shallow carrier's can move by 0.2. In that functional VASP repeated 49 formation energies to 0.02 eV on average (0.7% of their mean size), and 99 levels to under 0.01 eV (0.3% of the gap). In 59 cases from across this kind, a search with three times the starts found an HSE06 state that was over 0.1 eV lower (4% of a typical gap) at 10 of 195 charges, by up to 0.85 eV, though at none in a Mo or W dichalcogenide.", "definitions": "A defect counts as named while its guests stay near their sites and no other atom leaves its own by most of a bond. Other defects of the same atoms, such as swaps, weren't searched in full. Charge transition levels are thermodynamic, between the lowest shapes and spins found at each charge, and include the weakly screened energy of charging a sheet in vacuum. Of the band gaps, only the screened hybrid's and G₀W₀'s have that energy too, so a level just beyond another method's edge (a negative depth) can be inside a free sheet's gap. The screened hybrid's depths can be a few tenths of an eV too large, as its gap is mostly wider than G₀W₀'s and lacks spin–orbit coupling. A substrate or a dielectric would narrow the gap, and make donors and acceptors shallower. A carrier spreads over the cell if its mean weight on the outer half of the atoms is over 60% of that on all. A charge that is only such a carrier isn't counted, and a method that doesn't hold a charge has no value for its levels. A defect that is positive at mid-gap acts as a donor, and one that is negative as an acceptor, while a neutral one may still be a deep trap. There two charges are given where a level lies within 0.1 eV, and a neutral defect's spread carrier counts as given up. The screening length is 2π times the in-plane polarisability. One-electron levels are Kohn–Sham eigenvalues above that method's valence band, aligned by the far atoms with no charge correction. They're among the ten bands on either side of the last filled one, less those that spread over the cell. Without spin or spin–orbit coupling each holds two electrons. HSE06's solid reservoirs have r²SCAN+rVV10's cells, which are scaled to its own minimum unless they hold layers, chains or molecules. In a limit that is rich in one of the host's elements, the monolayer sets the other's, and no further compound is considered. A method in which the monolayer is unstable against its elements has no such limits. Heights count from the bent sheet, and nearest atoms are in Å from the defect's middle, with z along the normal. Moments are Hirshfeld's. A small v is a vacancy.", "notes": ["At the charge +2, r²SCAN+rVV10 didn't hold a further hole at the defect.", "In r²SCAN+rVV10 the level to the charge -2 lies well inside the conduction band, and isn't listed."], "host_values": {"lattice_constants_Å": {"HSE06": [3.096], "r²SCAN+rVV10": [3.107], "rev-vdW-DF2": [3.11]}, "bonds_in_HSE06_Å": {"W–S": [2.39]}, "band_gap_eV": {"HSE06": 2.55, "screened hybrid": 3.12, "r²SCAN+rVV10": 2.11, "rev-vdW-DF2": 1.87, "r²SCAN+rVV10 with spin–orbit coupling": 1.76}, "valence_band_from_the_vacuum_eV": {"HSE06": -6.03, "screened hybrid": -6.36, "r²SCAN+rVV10": -5.87, "rev-vdW-DF2": -5.84, "r²SCAN+rVV10 with spin–orbit coupling": -5.65}, "static_screening_length_in_r²SCAN+rVV10_Å": 36.9, "formation_energy_eV_per_formula_unit": {"HSE06": -2.7, "r²SCAN+rVV10": -2.5, "rev-vdW-DF2": -2.45}}, "formation_energy_when_neutral_eV": {"from F₂ gas and α-S": {"HSE06": -0.01, "r²SCAN+rVV10": -0.38, "rev-vdW-DF2": -0.2}, "on the two limits": "They are lower bounds, since a guest's own compounds with the host's elements may form first, which can raise them by several eV.", "W-rich, with F from F₂ gas": {"HSE06": -1.36, "r²SCAN+rVV10": -1.63, "rev-vdW-DF2": -1.42}, "S-rich, with F from F₂ gas": {"HSE06": -0.01, "r²SCAN+rVV10": -0.38, "rev-vdW-DF2": -0.2}}, "charge_with_the_Fermi_level_at_mid_gap": {"HSE06": "+1 or 0", "screened hybrid": "+1 or 0", "r²SCAN+rVV10": "+1 or 0", "rev-vdW-DF2": "+1 or 0"}, "charges_stable_within_the_gap": {"HSE06": [1, 0, -1], "screened hybrid": [1, 0, -1]}, "charge_transition_levels": [{"transition": "(+1/0)", "from_the_vacuum_eV": {"HSE06": -4.8, "screened hybrid": -4.8, "r²SCAN+rVV10": -4.8, "rev-vdW-DF2": -4.9, "r²SCAN+rVV10 with spin–orbit coupling": -4.81}, "above_the_valence_band_eV": {"HSE06": 1.23, "screened hybrid": 1.56, "r²SCAN+rVV10": 1.06, "rev-vdW-DF2": 0.94, "r²SCAN+rVV10 with spin–orbit coupling": 0.84}, "below_the_conduction_band_eV": {"HSE06": 1.32, "screened hybrid": 1.56, "r²SCAN+rVV10": 1.04, "rev-vdW-DF2": 0.93, "r²SCAN+rVV10 with spin–orbit coupling": 0.92}}, {"transition": "(0/-1)", "from_the_vacuum_eV": {"HSE06": -3.86, "screened hybrid": -3.89, "r²SCAN+rVV10": -3.94, "rev-vdW-DF2": -4.2, "r²SCAN+rVV10 with spin–orbit coupling": -3.95}, "above_the_valence_band_eV": {"HSE06": 2.18, "screened hybrid": 2.47, "r²SCAN+rVV10": 1.92, "rev-vdW-DF2": 1.65, "r²SCAN+rVV10 with spin–orbit coupling": 1.7}, "below_the_conduction_band_eV": {"HSE06": 0.37, "screened hybrid": 0.65, "r²SCAN+rVV10": 0.19, "rev-vdW-DF2": 0.23, "r²SCAN+rVV10 with spin–orbit coupling": 0.06}}], "agreement_of_the_methods": "HSE06, r²SCAN+rVV10 and rev-vdW-DF2 agree on the sign of the formation energy from the elements, and span 0.37 eV, or 97% of the largest. HSE06, screened hybrid, r²SCAN+rVV10 and rev-vdW-DF2 agree on its charge at mid-gap, though a level lies close to there. From the vacuum, the 4 functionals' (+1/0) levels span 0.10 eV, or 4% of HSE06's gap. From the vacuum, the 4 functionals' (0/-1) levels span 0.34 eV, or 13% of HSE06's gap.", "states": [{"charge": 1, "method": "HSE06", "net_spin_μB": 0, "structure": "One F lies 0.37 Å inwards from a site of S, with 3 W at 2.18 Å.", "Bader_charges_e": ["F -0.73"], "one_electron_levels_in_the_gap_eV": {"HSE06": ["2.20: empty, 56% on W, 33% on S, 11% on F", "2.23 (×2): empty, 57% on W, 39% on S"], "r²SCAN+rVV10 with spin–orbit coupling": ["1.43 (×4): empty", "1.68 (×2): empty"]}, "charge_correction_eV": 0.81, "nearest_atoms": ["F 0.00 0.00 1.17", "W 0.00 -1.78 -0.08", "W -1.55 0.89 -0.08", "W 1.55 0.89 -0.08", "S 0.00 0.00 -1.65", "S -1.52 -2.64 1.54", "S -1.53 2.64 1.54", "S 1.52 -2.64 1.54", "S 3.05 0.00 1.54", "S 1.53 2.64 1.54", "S -3.05 0.00 1.54"]}, {"charge": 0, "method": "HSE06", "net_spin_μB": 1, "structure": "One F lies 0.20 Å inwards and 0.31 Å sideways from a site of S, with 2 W at 2.13 Å. From it, that site's other neighbours are 1 W at 2.65 Å.", "largest_moments_μB": ["W 0.62", "F 0.08", "W 0.05", "W 0.05"], "Bader_charges_e": ["F -0.74"], "one_electron_levels_in_the_gap_eV": {"HSE06": ["0.84: up, filled, 61% on W, 29% on S, 10% on F", "2.46: up, empty, 53% on W, 45% on S", "2.28: down, empty, 57% on W, 35% on S, 8% on F"], "r²SCAN+rVV10 with spin–orbit coupling": ["0.82: filled", "1.56: empty", "1.67: empty"]}, "nearest_atoms": ["F 0.00 0.00 1.35", "W -1.27 1.02 -0.02", "W 0.25 -1.61 -0.02", "W 1.87 1.08 -0.19", "S -2.82 0.15 1.57", "S -1.28 -2.51 1.57", "S 0.26 0.15 -1.62", "S 1.81 2.77 1.49", "S 3.30 0.18 1.49", "S 1.80 -2.47 1.56", "S -1.24 2.79 1.56", "W -2.82 -1.63 -0.01"]}, {"charge": -1, "method": "HSE06", "net_spin_μB": 0, "structure": "One F lies 0.07 Å outwards and 0.48 Å sideways from a site of S, with 2 W at 2.19 Å. From it, that site's other neighbours are 1 W at 2.91 Å.", "Bader_charges_e": ["F -0.75"], "one_electron_levels_in_the_gap_eV": {"HSE06": ["1.17: filled, 61% on W, 29% on S, 9% on F"], "r²SCAN+rVV10 with spin–orbit coupling": ["0.92 (×2): filled"]}, "charge_correction_eV": 0.83, "nearest_atoms": ["F 0.00 0.00 1.61", "W 0.41 -1.43 0.00", "W -1.03 1.07 0.00", "W 1.95 1.13 -0.23", "S -1.12 -2.42 1.56", "S -2.66 0.24 1.56", "S 3.41 0.28 1.46", "S 1.94 2.82 1.46", "S -1.06 2.87 1.56", "S 1.95 -2.35 1.56", "S 0.39 0.22 -1.71", "W -2.68 -1.55 0.00"]}], "run_times": ["r²SCAN+rVV10 single point in our DFT code (48 atoms): 15 s on 4 vCPUs (AMD EPYC).", "r²SCAN+rVV10 rough relaxations of the search, up to eight in turn, in our DFT code, 15 runs (48 atoms): 35 to 1,217 s each on 4 vCPUs (AMD EPYC 9755).", "relaxations with a learned potential, and not DFT (48 atoms): 5 s on one shared H100.", "relaxations with the learned potential PET-MAD, and not DFT (48 atoms): 68 s on 16 vCPUs (Intel Xeon).", "r²SCAN+rVV10 single point in our DFT code, 5 runs (108 atoms): 55 to 87 s each on 16 vCPUs (AMD EPYC 9755, Intel Xeon, Intel Xeon 6975P-C).", "r²SCAN+rVV10 relaxation in our DFT code, 7 runs (108 atoms): 74 to 204 s each on 16 vCPUs (AMD EPYC 9755, Intel Xeon 6975P-C).", "HSE06 single point in our DFT code (108 atoms): 150 s on 16 vCPUs (AMD EPYC).", "HSE06 relaxation in our DFT code, 7 runs (108 atoms): 14 to 24 s each on one H100.", "HSE06 search for a lower electronic state in our DFT code, 3 runs (108 atoms): 42 to 50 s each on one H100.", "r²SCAN+rVV10 search for a lower electronic state in our DFT code, 3 runs (108 atoms): 254 to 699 s each on 16 vCPUs (AMD EPYC 9755, Intel Xeon 6975P-C, Intel Xeon Platinum 8375C).", "screened hybrid single point in our DFT code (108 atoms): 30 s on one H100.", "screened hybrid single point with a search for a lower electronic state in our DFT code, 3 runs (108 atoms): 35 to 88 s each on one H100.", "rev-vdW-DF2 single point in our DFT code (108 atoms): 76 s on 16 vCPUs (Intel Xeon).", "rev-vdW-DF2 relaxation with a search for a lower electronic state in our DFT code, 3 runs (108 atoms): 90 to 316 s each on 16 vCPUs (AMD EPYC 9755, Intel Xeon 6975P-C).", "r²SCAN+rVV10 spin–orbit single point in our DFT code (108 atoms): 12 s on one H100.", "r²SCAN+rVV10 spin–orbit single point with a search for a lower electronic state in our DFT code, 3 runs (108 atoms): 17 to 35 s each on one H100."]}